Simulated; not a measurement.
{"formula": "LiCo(SeO4)2", "space_group": "C2/m", "property": "magnetic ground state among collinear orders", "method": {"name": "r²SCAN+U (U = 2.3 eV on Co)", "program": "dft", "known_error": "On oxides and halides with a U in our tests, it told rightly whether a magnet has a net moment or is an antiferromagnet in 158 of 184, missed measured ordered moments by 0.3 μB on average, and gave an order to 10 of 11 that really have none. Its competing phases and elements may have used any of our builds. Put on one zero, their energies agreed within 0.13 meV per atom in nine of ten, but about one magnetic run in fifty ended in another state."}, "notes": ["The moments are spins alone, and a site's is that within a sphere whose radius is about 0.4 of its atom's shortest bond.", "A label such as O1 counts that element's sites, in the structure's order.", "In our tests on oxides, the gap in r²SCAN with a U missed measured ones by 0.5 eV on average, and was about as often too wide as too narrow."], "caution": "Some of these results are doubtful; see the notes after them.", "structure": {"cell": {"a": 8.104, "b": 5.437, "c": 6.488, "beta": 91.59}, "sites": [["Li", "2a", 0, 0, 0], ["Co", "2c", 0, 0, 0.5], ["Se", "4i", 0.3486, 0, 0.2614], ["O", "4i", 0.2379, 0, 0.4731], ["O", "4i", 0.2424, 0, 0.0496], ["O", "8j", 0.0284, 0.2536, 0.7269]], "relaxed_in": "r²SCAN+U (U = 2.3 eV on Co)", "starting_structure": "a calculated one, made by putting other elements into a structure from the Materials Project or the Crystallography Open Database and relaxing it with the learned potential PET-OMat"}, "values": {"magnetic_order": "antiferromagnetic", "kind_of_order_is_decided_in_this_method": false, "net_moment_μB_per_formula_unit": 0.0, "site_moments_μB": {"Co": [3.03, -3.03], "O1": [0.11, -0.11], "O3": [0.08, -0.08]}, "list_of_orders": [{"order": "the ground state's order (spins opposed in half of the Co–Co pairs at 4.88 Å and none at 6.49 Å)", "energy_meV_per_magnetic_atom": -9.2}, {"order": "spins opposed in none of the Co–Co pairs at 4.88 Å and all at 6.49 Å", "energy_meV_per_magnetic_atom": -0.1}, {"order": "parallel spins", "energy_meV_per_magnetic_atom": 0}, {"order": "spins opposed in all of the Co–Co pairs at 4.88 Å and all at 6.49 Å", "energy_meV_per_magnetic_atom": 3.3}]}, "ground_state": {"method": "r²SCAN+U", "program": "dft", "energy_above_hull_meV_per_atom": 31}, "notes_on_the_results": {"notes": ["By their coarse meshes of k-points, the list's energies can be several meV off.", "Spins are opposed in half of the Co–Co pairs at 4.88 Å and in all at 5.44 Å. The spins form alternating (110) layers, 4.5 Å apart.", "This is the lowest state found from ten collinear starts. The list's distances and energies, per Co, are from rougher runs with fewer k-points, on one structure close to the final one. With the two compared states relaxed and with the full k-points, this state lies 8.9 meV per Co below parallel spins. The list leaves out further states, from +3.4 up.", "The electrons with a U may settle in several states, and this is the lowest that a search found in this cell."]}}